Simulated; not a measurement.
{"formula": "Sc3RhGa12", "space_group": "P4/mmm", "property": "optical response and colour of a metal", "method": {"name": "r²SCAN", "program": "dft", "known_error": "In our tests on 21 metals, its reflectance near 633 nm missed the measured one by 4 percentage points in the median, but by 19 to 28 in copper, TiN and AuAl₂, and in an earlier test by 38 in VN."}, "notes": ["The spectrum is that of independent particles, without local fields or spin–orbit coupling. The free electrons' damping isn't calculated, but taken as 0.1 eV. The transitions between bands are smeared by 0.1 eV, and their lifetimes, which would smooth peaks and dips, are left out.", "A reflectance is a flat surface's at normal incidence, and the colour is that of its mirror reflection in daylight. They and ε are means over polarisations. The film is free-standing and has that mean ε, and the sunlight is AM1.5G. The sphere is far smaller than the wavelength, and a value for a range is a mean over photon energy.", "The lowest plasmon is taken as the first energy at which ε₁ rises through zero with an ε₂ under 2, or under 5 if that zero is sharp. The strongest peak of energy loss can lie far higher. Over 8 eV ε₁ often grazes zero, so the plasmon can be many eV wide, and another zero could have counted. Its energy hasn't been tested against measurement."], "values": {"unscreened_plasma_energy_of_free_electrons_eV": 4.5, "least_unscreened_plasma_energy_over_polarisations_eV": 3.3, "polarisation_of_plasmon_and_onset": "across c", "lowest_plasmon_eV": 14.62, "interband_onset_eV": null, "reflectance_percent": {"450 nm": 64, "550 nm": 67, "633 nm": 65, "650 nm": 65}, "permittivity_at_633_nm": {"ε1": -6.8, "ε2": 34}, "interband_ε2": {"0.5 eV": 114, "0.75 eV": 64, "1 eV": 45, "1.25 eV": 44, "1.5 eV": 41, "2 eV": 33, "3 eV": 17, "5 eV": 9.9}, "plasmonic_quality_−ε1/ε2_at_633_nm": 0.2, "colour_CIELAB": {"L*": 85, "a*": -1, "b*": 2, "C*": 2}, "sunlight_absorbed_by_an_opaque_piece_percent": 32, "daylight_through_a_10_nm_film_percent": 13, "width_of_hyperbolic_range_eV": 0.0, "absorption_of_a_small_sphere_in_water_um2_per_um3": {"400 to 700 nm": 11, "700 to 1350 nm": 3.4}, "mean_interband_ε2_from_800_to_2500_nm": 56}, "structure": {"cell": {"a": 4.067, "c": 15.855}, "sites": [["Sc", "1a", 0, 0, 0], ["Sc", "2g", 0, 0, 0.2571], ["Rh", "1b", 0, 0, 0.5], ["Ga", "1c", 0.5, 0.5, 0], ["Ga", "1d", 0.5, 0.5, 0.5], ["Ga", "2h", 0.5, 0.5, 0.2574], ["Ga", "4i", 0, 0.5, 0.1285], ["Ga", "4i", 0, 0.5, 0.3888]], "relaxed_in": "r²SCAN", "starting_structure": "a calculated one from the Alexandria database"}, "ground_state": {"method": "r²SCAN", "program": "dft", "energy_above_hull_meV_per_atom": 90, "magnetic_order": "none"}, "notes_on_the_results": {"notes": ["The free electrons' plasma energy is 4.50 eV (5.0 across c and 3.3 along c). The plasmon is given for light polarised across c, where the crystal conducts best. With the transitions between bands, the lowest plasmon lies at 14.62 eV, where that polarisation's ε₁ rises through zero and ε₂, with the free electrons' part, is 0.23.", "For light polarised across c, the ε₂ of the transitions between bands is already over 1 at 0.3 eV, the lowest energy that is looked at, so no onset is given. A clear window, in which it stays under 1 just above the plasmon, is looked for only where the plasmon lies under 5 eV.", "At 633 nm, depending on the polarisation, it reflects 64% across c and 68% along c, a contrast of 4 points.", "The absorption of a small sphere of it in water has no strong, clear peak between 0.5 and 5 eV, but rises to 49 μm² per μm³ by 5 eV. The sphere's plasmon needs ε₁ near −3.5 and a small ε₂.", "From 1.10 eV to 1.32 eV, ε₁ is negative for one polarisation and positive for another. But to count as hyperbolic it has to be larger in size than ε₂ in both, and no such range is 0.05 eV wide. Within that stretch it comes nearest at 1.20 eV, where ε is −9.1 + 42i across c and 3.6 + 51i along c."]}, "run_times": {"this_property": ["r²SCAN single point with independent-particle optics (16 atoms, 256 k-points, 128-point k-mesh for the optics, 205 bands, k·p interpolation between the k-points): 3.0 min on 4 vCPUs (Intel Xeon)."]}}